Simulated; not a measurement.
{"formula": "TaCoAl", "space_group": "Cmcm", "property": "magnetic ground state among collinear orders", "method": {"name": "r²SCAN", "program": "dft", "known_error": "On metals of V to Ni other than oxides and halides in our tests, it told rightly whether a magnet has a net moment or is an antiferromagnet in 82 of 96, made strong magnets' net moments 14% too large on average, and gave moments to 13 of 22 that have no magnetic order. Its competing phases and elements may have used any of our builds. Put on one zero, their energies agreed within 0.13 meV per atom in nine of ten, but about one magnetic run in fifty ended in another state."}, "notes": ["The moments are spins alone, and a site's is that within a sphere whose radius is about 0.4 of its atom's shortest bond.", "The values with spin–orbit coupling rest on a further run, with no atom moved and the spins started along c. All the others leave it out.", "r²SCAN puts the magnetic metals Cr, Fe and Co too low in energy beside many of their compounds, so one that has been made can seem unstable, most of all where that element is among its competing phases.", "Plain r²SCAN's moments in the antiferromagnetic metals that we tested were about right where the measured ones are large, but 1 to 2 μB too high where those are about 2 μB or less. Plain r²SCAN also gives moments, small or large, to many metals that have no magnetic order."], "caution": "Some of these results are doubtful; see the notes after them.", "structure": {"cell": {"a": 4.043, "b": 10.242, "c": 4.123}, "sites": [["Ta", "4c", 0, 0.0984, 0.25], ["Co", "4c", 0, 0.7538, 0.25], ["Al", "4c", 0, 0.3991, 0.25]], "relaxed_in": "r²SCAN", "starting_structure": "a calculated one from the Alexandria database"}, "values": {"magnetic_order": "antiferromagnetic", "kind_of_order_is_decided_in_this_method": true, "net_moment_μB_per_formula_unit": 0.0, "site_moments_μB": {"Co": [1.13, -1.13]}, "with_spin_orbit": {"sizes_of_spin_moments_μB": {"Co": 1.13}}, "without_it_on_the_same_k_points": {"sizes_of_spin_moments_μB": {"Co": 1.13}}, "list_of_orders": [{"order": "the ground state's order (spins opposed in none of the Co–Co pairs at 2.89 Å, none at 4.06 Å and all at 5.42 Å)", "energy_meV_per_magnetic_atom": -18.5}, {"order": "parallel spins", "energy_meV_per_magnetic_atom": 0}, {"order": "spins opposed in half of the Co–Co pairs at 2.89 Å, all at 4.06 Å and all at 5.42 Å", "energy_meV_per_magnetic_atom": 45}, {"order": "spins opposed in half of the Co–Co pairs at 2.89 Å, all at 4.06 Å and none at 5.42 Å", "energy_meV_per_magnetic_atom": 45}, {"order": "spins opposed in all of the Co–Co pairs at 2.89 Å, none at 4.06 Å and none at 5.42 Å", "energy_meV_per_magnetic_atom": 106}]}, "ground_state": {"method": "r²SCAN", "program": "dft", "energy_above_hull_meV_per_atom": 125}, "notes_on_the_results": {"notes": ["By their coarse meshes of k-points, the list's energies can be several meV off.", "Spins are parallel out to 4.12 Å, and opposed in all of the Co–Co pairs at 5.45 Å and in all at 5.51 Å. The spins form alternating (010) layers, 5.1 Å apart.", "This is the lowest state found from ten collinear starts. The list's distances and energies, per Co, are from rougher runs with fewer k-points, on the structure relaxed from parallel spins. With the two compared states relaxed and with the full k-points, this state lies 20 meV per Co below parallel spins. The list leaves out further states, from +47 up."]}}